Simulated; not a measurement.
{"formula": "Li2SnTeO6", "space_group": "Pnn2", "property": "elastic stiffness", "method": {"name": "r²SCAN, from the stresses under strains of about 1% with the atoms relaxed, at 0 K", "program": "dft", "known_error": "In our tests of r²SCAN on semiconductors and insulators without moments, the bulk modulus was typically 6% from the measured one (167 crystals), and the shear modulus 4%, mostly too high (57)."}, "notes": ["The constants are the independent ones, in Voigt's notation, with x along a and y in the plane of a and b.", "The first three moduli are a polycrystal's, as Hill's means of Reuss's and Voigt's bounds, and they give the sound speeds and the Debye temperature. The hydrostatic bulk modulus is a single crystal's, in the limit of zero pressure. The minimum conductivity is Cahill's estimate of what vibrations alone would carry in the same solid fully disordered, at high temperature, and isn't the crystal's.", "An elastically stable crystal can still have unstable vibrations.", "The values leave out spin–orbit coupling.", "The remaining notes are on the crystal's structure and ground state.", "The gap in r²SCAN is typically 20 to 30% too narrow, by our tests."], "caution": "The crystal's structure or ground state is in some doubt; see the notes after the results.", "values": {"bulk_modulus_GPa": 111, "shear_modulus_GPa": 64.3, "young_modulus_GPa": 162, "poisson_ratio": 0.26, "elastically_stable": true, "elastic_constants_GPa": {"C11": 144, "C12": 41.3, "C13": 73.0, "C22": 271, "C23": 93.7, "C33": 214, "C44": 71.0, "C55": 79.3, "C66": 44.4}, "density_g_per_cm3": 5.41, "hydrostatic_bulk_modulus_GPa": 106, "bulk_modulus_bounds_GPa": [106, 116], "shear_modulus_bounds_GPa": [61.6, 67.0], "universal_anisotropy_index": 0.54, "bulk_over_shear_modulus": 1.73, "young_moduli_along_x_y_z_GPa": [119, 229, 156], "linear_compressibilities_along_x_y_z_per_TPa": [5.34, 2.23, 1.88], "longitudinal_sound_speed_km_per_s": 6.03, "transverse_sound_speed_km_per_s": 3.45, "mean_sound_speed_km_per_s": 3.83, "debye_temperature_K": 514, "minimum_lattice_thermal_conductivity_W_per_m_K": 1.5}, "structure": {"cell": {"a": 4.915, "b": 5.208, "c": 8.541}, "sites": [["Li", "2a", 0, 0, 0], ["Li", "2b", 0, 0.5, 0.3814], ["Sn", "2a", 0, 0, 0.5929], ["Te", "2b", 0, 0.5, 0.7837], ["O", "4c", 0.208, 0.1886, 0.7765], ["O", "4c", 0.2069, 0.6615, 0.6152], ["O", "4c", 0.266, 0.1601, 0.4362]], "relaxed_in": "r²SCAN", "starting_structure": "a measured one from the Crystallography Open Database"}, "ground_state": {"method": "r²SCAN", "program": "dft", "energy_above_hull_meV_per_atom": 0, "magnetic_order": "none"}, "notes_on_the_results": {"notes": ["The remaining notes are on the crystal's structure and ground state.", "The crystal's relaxation moved far from the starting structure."]}, "run_times": {"this_property": ["r²SCAN relaxation in a fixed cell for the elastic constants, 7 runs (20 atoms, 90 k-points): from 15 s (4 steps) to 32 s (7 steps) on 16 vCPUs (AMD EPYC), summing to 3.1 min."]}}